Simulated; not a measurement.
{"formula": "LiCeP4O12", "space_group": "C2/c", "property": "band gap", "method": {"name": "HSE06, without phonons or spin–orbit coupling", "program": "dft", "known_error": "We have no test on such magnets, and in our tests on 44 magnetic insulators of 3d metals HSE06 missed the measured gap by 0.7 eV on average."}, "notes": ["Coordinates of k are in the reciprocal axes of the conventional cell.", "The remaining notes are on the crystal's structure and ground state.", "r²SCAN+U can choose the wrong magnetic order, or give one to a crystal that really has none."], "caution": "The crystal's structure or ground state is in some doubt; see the notes after the results.", "values": {"band_gap_eV": 4.84, "gap_type": "direct", "valence_top_at": "zone-boundary point k = (1, 0, 0)", "conduction_bottom_at": "zone-boundary point k = (1, 0, 0)", "least_direct_gap_eV": 4.84, "sizes_of_the_largest_moments_within_atomic_spheres_μB": {"Ce": 0.95}}, "structure": {"cell": {"a": 16.536, "b": 7.1, "c": 9.868, "beta": 126.42}, "sites": [["Li", "4e", 0, 0.1999, 0.25], ["Ce", "4e", 0, 0.6977, 0.25], ["P", "8f", 0.1386, 0.0614, 0.1647], ["P", "8f", 0.1495, 0.3363, 0.5965], ["O", "8f", 0.0653, 0.009, 0.201], ["O", "8f", 0.0752, 0.3953, 0.4175], ["O", "8f", 0.1148, 0.2237, 0.0514], ["O", "8f", 0.1307, 0.3821, 0.7227], ["O", "8f", 0.1615, 0.1129, 0.5906], ["O", "8f", 0.2433, 0.092, 0.3453]], "relaxed_in": "r²SCAN+U (U = 1 eV on Ce)", "starting_structure": "a measured one from the Crystallography Open Database"}, "ground_state": {"method": "r²SCAN+U", "program": "dft", "energy_above_hull_meV_per_atom": 0, "band_gap_eV": 2.06, "magnetic_order": "ferromagnetic", "kind_of_order_is_decided_in_this_method": false}, "notes_on_the_results": {"notes": ["Both edges belong to the majority spin.", "The conduction bands are as low at the zone-boundary point k = (0.5, 0.5, −0.5), to within 0.01 eV.", "The remaining notes are on the crystal's structure and ground state.", "The magnetic order is undecided, since the lowest states are too close to rank with confidence."]}, "run_times": {"this_property": ["HSE06 single point with band energies (36 atoms, 3×3×3 k-mesh, bands at 5 k-points, spin-polarised): 13 min on 16 vCPUs (AMD EPYC)."]}}